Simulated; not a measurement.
{"material": "amorphous SiO₂/largely crystalline HfO₂ with an oxide layer of 75% Gd and 25% Ra", "family": "dipole layers between amorphous silica and largely crystalline hafnia", "design": {"dopant": "Gd", "codopant": "Ra", "share": 25}, "added_cations_1e14_per_cm2": {"Gd": 5.44, "Ra": 1.81}, "method": "Learned potentials made this structure. NEP89 quenched the two films, and PET-MAD relaxed them, and then, with every mass set to 25 u, melted the middle of the stack at 5000 K, held it at 3200 K for 4.5 ps, cooled it to 1400 K in 9 ps and then to 100 K, and relaxed it. r²SCAN in VASP at 420 eV (PAW, Γ point, dipole correction) then relaxed it for up to 12 steps, towards 0.12 eV/Å. Atoms tagged 0 stayed where the potentials put them, and those tagged 2 moved as one body. A threshold shift is the vacuum step of a blank, which is the same stack with a layer of HfO₂, less this stack's. The learned potential is poor for open 4f shells, so it melted Y in place of Gd, and only the DFT relaxation tells the two apart. There Gd is trivalent, with its 4f electrons held in the core, so their levels are left out of the gap. Our DFT code has no PAW file of Eu, Gd or Yb with 4f in the core, so VASP calculated these cells. The undoped ones are our DFT code's.", "check_against_measurements": "This method missed its check: for six elements, differences between mean shifts were 0.32 V off, where 0.25 was allowed and predicting no change gives 0.44. That supports a large change's direction, and not its size. The other quantities are unchecked. Measured with Gd alone, in other stacks: about −0.35 V from a cap of unknown dose, though +0.11 V without the gate's silicon overlayer (Caraveo-Frescas et al., Applied Physics Letters, 2012). No measured shift was compared for Ra.", "limits": "There is no silicon channel, gate metal or fixed charge, and the layer was put at the interface by hand. The potentials have no explicit long-range electrostatics. PET-MAD's energies favour large dipoles more than r²SCAN's do, so it probably exaggerates differences between layers. The slab's free faces can set its gap. The melt's height is fixed by an assumed volume for each oxide, which the added thickness mostly repeats.", "note": "This is one small glass. Its step scatters from glass to glass by 0.6 to 1.2 V, depending on the layer, so only the mean of many is a prediction. A state's shares are of its weight inside VASP's PAW spheres, and another division would give other shares.", "zero_of_the_shifts": "The blank only adds HfO₂ to HfO₂, which should shift nothing, yet its vacuum step lies 0.26 ± 0.05 V from that of the stack with no layer, for an unknown cause. So the zero of these shifts is unsure by about that much, and those from the blank were mostly more negative than the measured ones.", "threshold_shift_of_all_cells_V": {"mean": -0.665, "standard_error": 0.073, "cells": 128, "mean_from_the_stack_with_no_layer": -0.4}, "r2SCAN": {"vacuum_step_hafnia_less_silica_eV": -0.026, "slab_gap_eV": 3.747, "highest_filled_state_shares": {"O": 0.94, "Si": 0.0, "Hf": 0.06, "Gd": 0.0, "Ra": 0.0}, "lowest_empty_state_shares": {"O": 0.35, "Si": 0.15, "Hf": 0.08, "Gd": 0.41, "Ra": 0.01}, "threshold_shift_V": -0.942, "largest_force_left_eV_per_angstrom": 0.08, "dopants": {"Gd": {"effective_coordination_number": 4.46, "oxygen_bond_angstrom": 2.244, "share_of_its_oxygens_on_Si": 0.68, "share_of_its_oxygens_on_Hf": 0.5}, "Ra": {"effective_coordination_number": 5.65, "oxygen_bond_angstrom": 2.789, "share_of_its_oxygens_on_Si": 0.0, "share_of_its_oxygens_on_Hf": 1.0}}, "Si_O_Si_bridges": 38, "oxygens_on_one_Si": 20, "O_O_bonds": 0}, "structure_from_the_learned_potentials": {"cell_angstrom": [10.5, 10.5, 30.0], "elements": "O O O Si O O Si O O Si Si Si O O Si Si O Si O Si O Si Si Si O O Si O Si O O O Si Si O O Si O O Si O O Si O O O O O O O O O O Si O Si Si O O Si O O O O O O O O Si O O O O Hf Hf O O O O O O O O Hf Hf O O Hf O O O Hf O O O O Hf Hf O O O O Hf O Hf O O O Hf O Hf Hf O O O O O Hf Hf Hf O O O Hf Hf O O Hf O Hf O O O Hf O Hf O O O O Hf O Hf O O Gd O O Gd O O Gd Ra Ra O O O O Gd Gd O Gd O", "tags": "0110111100111100010000100000110111010111101111010000110011100111100010102121122122212112121111111122221112222122121112211221221112222211211222111111111111111111111", "positions_angstrom": [[9.99, 1.163, 5.655], [6.965, 1.182, 11.133], [5.596, 4.091, 15.453], [6.334, 0.602, 7.445], [10.356, 8.487, 9.602], [7.323, 6.788, 12.786], [1.873, 4.871, 15.549], [0.626, 9.504, 11.977], [8.33, 4.993, 8.148], [7.31, 4.896, 9.412], [0.205, 1.854, 9.558], [4.462, 8.658, 10.187], [8.411, 9.518, 11.056], [10.268, 3.082, 10.478], [10.016, 8.405, 8.036], [2.273, 7.023, 7.265], [2.165, 5.665, 6.367], [8.48, 6.341, 11.681], [5.89, 4.426, 8.731], [10.462, 2.546, 6.444], [2.137, 4.033, 8.437], [7.879, 7.685, 6.222], [1.991, 9.655, 16.474], [8.198, 4.75, 6.531], [9.816, 9.944, 7.535], [5.176, 10.099, 6.893], [4.969, 8.501, 7.115], [7.59, 0.715, 6.427], [6.02, 2.58, 11.024], [7.644, 6.205, 10.292], [8.616, 7.689, 7.659], [5.63, 2.877, 12.563], [0.137, 4.323, 11.425], [9.929, 8.852, 11.11], [2.608, 6.528, 8.79], [7.174, 3.623, 10.49], [9.007, 10.452, 6.21], [0.562, 5.775, 15.877], [4.524, 2.241, 10.331], [7.952, 0.283, 10.128], [2.945, 1.266, 12.157], [3.49, 7.952, 6.671], [7.118, 7.677, 16.844], [9.64, 7.433, 11.834], [9.442, 0.852, 9.846], [2.939, 4.983, 16.723], [8.546, 9.016, 5.458], [2.665, 5.266, 14.137], [6.987, 0.029, 8.81], [0.841, 7.789, 7.314], [8.214, 6.169, 5.688], [1.482, 3.083, 6.084], [3.308, 7.877, 10.945], [6.135, 8.021, 12.617], [6.249, 7.796, 6.377], [5.566, 3.624, 7.332], [2.27, 5.191, 9.646], [4.135, 6.906, 19.251], [1.785, 1.379, 9.847], [2.477, 4.132, 6.852], [10.492, 2.224, 8.027], [3.711, 1.904, 17.429], [5.823, 8.453, 11.097], [3.953, 10.235, 10.098], [6.462, 9.374, 13.446], [5.664, 2.043, 7.645], [4.088, 3.887, 6.704], [4.992, 8.235, 8.704], [3.281, 1.13, 10.529], [6.736, 4.058, 6.284], [3.259, 4.851, 10.902], [9.41, 3.754, 6.101], [3.556, 0.355, 22.528], [9.16, 0.824, 20.593], [2.144, 5.612, 23.013], [1.352, 3.255, 15.509], [9.938, 9.209, 20.541], [8.764, 2.113, 24.492], [8.766, 9.109, 24.494], [1.353, 3.408, 18.42], [1.029, 0.362, 22.728], [6.28, 3.863, 22.728], [0.707, 9.113, 24.54], [1.212, 3.602, 20.34], [10.06, 0.361, 24.12], [9.142, 8.83, 17.458], [1.392, 7.483, 18.549], [2.145, 9.112, 23.013], [0.867, 8.604, 16.029], [8.765, 5.613, 24.495], [0.219, 1.356, 13.464], [1.75, 1.953, 17.191], [5.315, 0.927, 15.108], [8.504, 3.658, 14.568], [7.513, 1.92, 20.904], [5.845, 6.967, 16.062], [5.639, 7.477, 20.565], [8.44, 8.551, 19.391], [8.808, 7.356, 22.535], [3.515, 9.11, 24.486], [8.808, 0.357, 22.537], [0.706, 2.113, 24.541], [1.696, 0.097, 13.294], [4.717, 9.331, 19.849], [5.426, 2.477, 16.601], [6.281, 0.364, 22.727], [3.555, 3.859, 22.53], [1.027, 3.862, 22.725], [4.808, 7.362, 24.115], [1.427, 5.592, 20.859], [7.396, 9.113, 23.02], [2.143, 2.113, 23.012], [2.104, 8.782, 20.751], [5.954, 2.112, 24.541], [6.779, 5.888, 20.81], [3.422, 8.877, 16.809], [2.357, 2.192, 20.907], [4.808, 0.361, 24.113], [10.06, 3.861, 24.119], [9.923, 2.366, 14.91], [1.823, 10.402, 17.951], [1.03, 7.361, 22.727], [6.281, 7.363, 22.729], [8.399, 0.267, 16.871], [4.808, 3.862, 24.114], [5.955, 5.612, 24.542], [9.56, 6.816, 19.175], [10.414, 7.22, 17.118], [4.924, 7.31, 13.421], [7.395, 2.113, 23.019], [3.513, 2.11, 24.483], [3.515, 5.613, 24.484], [0.708, 5.611, 24.539], [10.06, 7.361, 24.119], [10.086, 2.495, 20.285], [0.623, 7.43, 20.471], [3.557, 7.358, 22.528], [5.665, 3.846, 18.192], [7.115, 8.884, 20.888], [8.805, 3.86, 22.537], [7.395, 5.613, 23.022], [5.954, 9.114, 24.541], [3.098, 8.681, 18.986], [1.104, 3.848, 12.58], [9.224, 4.952, 12.009], [2.822, 7.185, 12.841], [2.919, 9.066, 13.861], [6.813, 7.487, 18.471], [4.912, 9.149, 15.139], [8.335, 6.651, 16.349], [1.991, 0.436, 15.441], [6.793, 1.078, 13.596], [4.851, 1.382, 20.224], [8.014, 4.162, 19.31], [7.095, 1.689, 17.274], [0.822, 5.422, 10.407], [8.274, 0.099, 18.98], [8.468, 0.853, 14.912], [3.233, 3.637, 12.664], [4.708, 5.623, 17.513], [10.119, 1.523, 16.803], [7.18, 5.301, 14.78], [6.917, 9.24, 16.379]]}, "structure_after_r2SCAN": {"cell_angstrom": [10.5, 10.5, 30.0], "elements": "O O O Si O O Si O O Si Si Si O O Si Si O Si O Si O Si Si Si O O Si O Si O O O Si Si O O Si O O Si O O Si O O O O O O O O O O Si O Si Si O O Si O O O O O O O O Si O O O O Hf Hf O O O O O O O O Hf Hf O O Hf O O O Hf O O O O Hf Hf O O O O Hf O Hf O O O Hf O Hf Hf O O O O O Hf Hf Hf O O O Hf Hf O O Hf O Hf O O O Hf O Hf O O O O Hf O Hf O O Gd O O Gd O O Gd Ra Ra O O O O Gd Gd O Gd O", "tags": "0110111100111100010000100000110111010111101111010000110011100111100010102121122122212112121111111122221112222122121112211221221112222211211222111111111111111111111", "positions_angstrom": [[9.99, 1.163, 5.655], [6.915, 1.189, 11.108], [5.327, 4.089, 15.36], [6.334, 0.602, 7.445], [10.313, 8.469, 9.608], [7.223, 6.759, 12.763], [1.626, 4.914, 15.546], [0.571, 9.496, 11.976], [8.33, 4.993, 8.148], [7.31, 4.896, 9.412], [0.175, 1.864, 9.565], [4.411, 8.669, 10.17], [8.369, 9.525, 11.052], [10.202, 3.122, 10.421], [10.016, 8.405, 8.036], [2.273, 7.023, 7.265], [2.165, 5.665, 6.367], [8.423, 6.336, 11.698], [5.89, 4.426, 8.731], [10.462, 2.546, 6.444], [2.137, 4.033, 8.437], [7.879, 7.685, 6.222], [1.744, 9.682, 16.45], [8.198, 4.75, 6.531], [9.816, 9.944, 7.535], [5.176, 10.099, 6.893], [4.969, 8.501, 7.115], [7.59, 0.715, 6.427], [5.987, 2.598, 11.003], [7.625, 6.207, 10.286], [8.616, 7.689, 7.659], [5.598, 2.929, 12.531], [0.108, 4.328, 11.397], [9.875, 8.847, 11.116], [2.608, 6.528, 8.79], [7.172, 3.616, 10.473], [9.007, 10.452, 6.21], [0.289, 5.779, 15.866], [4.501, 2.246, 10.305], [7.923, 0.296, 10.138], [2.914, 1.276, 12.166], [3.49, 7.952, 6.671], [6.923, 7.723, 16.812], [9.572, 7.437, 11.851], [9.413, 0.86, 9.848], [2.689, 5.05, 16.72], [8.546, 9.016, 5.458], [2.411, 5.34, 14.146], [6.987, 0.029, 8.81], [0.841, 7.789, 7.314], [8.214, 6.169, 5.688], [1.482, 3.083, 6.084], [3.212, 7.909, 10.875], [5.994, 7.958, 12.611], [6.249, 7.796, 6.377], [5.566, 3.624, 7.332], [2.27, 5.192, 9.653], [3.907, 6.982, 19.237], [1.747, 1.386, 9.86], [2.477, 4.132, 6.852], [10.492, 2.224, 8.027], [3.494, 1.896, 17.325], [5.752, 8.419, 11.086], [3.928, 10.256, 10.083], [6.314, 9.302, 13.449], [5.664, 2.043, 7.645], [4.088, 3.887, 6.704], [4.992, 8.235, 8.704], [3.253, 1.149, 10.543], [6.736, 4.058, 6.284], [3.25, 4.855, 10.905], [9.41, 3.754, 6.101], [3.323, 0.428, 22.441], [8.94, 0.898, 20.528], [1.91, 5.684, 22.926], [1.155, 3.282, 15.483], [9.714, 9.247, 20.505], [8.531, 2.186, 24.406], [8.533, 9.182, 24.407], [1.194, 3.442, 18.377], [0.795, 0.435, 22.641], [6.046, 3.936, 22.641], [0.473, 9.185, 24.453], [0.98, 3.668, 20.283], [9.827, 0.434, 24.033], [8.936, 8.842, 17.404], [1.176, 7.56, 18.497], [1.911, 9.184, 22.926], [0.646, 8.615, 15.974], [8.532, 5.686, 24.408], [0.102, 1.388, 13.4], [1.541, 1.983, 17.164], [5.099, 0.936, 15.04], [8.337, 3.634, 14.589], [7.311, 1.971, 20.827], [5.631, 7.03, 16.033], [5.414, 7.565, 20.526], [8.235, 8.609, 19.347], [8.574, 7.429, 22.448], [3.281, 9.182, 24.399], [8.575, 0.43, 22.45], [0.472, 2.185, 24.454], [1.59, 0.158, 13.276], [4.496, 9.404, 19.802], [5.216, 2.504, 16.565], [6.047, 0.437, 22.64], [3.322, 3.932, 22.443], [0.794, 3.934, 22.638], [4.574, 7.434, 24.028], [1.205, 5.66, 20.794], [7.163, 9.186, 22.934], [1.909, 2.186, 22.926], [1.871, 8.851, 20.695], [5.72, 2.185, 24.454], [6.524, 5.96, 20.759], [3.179, 8.922, 16.801], [2.106, 2.262, 20.843], [4.574, 0.434, 24.026], [9.827, 3.934, 24.032], [9.762, 2.344, 14.874], [1.547, 10.453, 17.904], [0.796, 7.434, 22.64], [6.048, 7.436, 22.643], [8.229, 0.289, 16.833], [4.574, 3.934, 24.027], [5.721, 5.684, 24.455], [9.351, 6.868, 19.14], [10.2, 7.256, 17.104], [4.757, 7.206, 13.326], [7.161, 2.186, 22.933], [3.28, 2.183, 24.396], [3.281, 5.686, 24.398], [0.474, 5.683, 24.452], [9.827, 7.434, 24.032], [9.858, 2.568, 20.194], [0.408, 7.496, 20.414], [3.324, 7.43, 22.441], [5.401, 3.828, 18.127], [6.913, 8.943, 20.821], [8.572, 3.933, 22.45], [7.162, 5.685, 22.935], [5.721, 9.187, 24.454], [2.892, 8.743, 18.966], [1.099, 3.804, 12.502], [9.204, 4.96, 12.002], [2.594, 7.233, 12.773], [2.791, 9.106, 13.8], [6.611, 7.547, 18.433], [4.703, 9.165, 15.146], [8.113, 6.665, 16.318], [1.79, 0.441, 15.383], [6.653, 1.038, 13.594], [4.636, 1.521, 20.205], [7.779, 4.232, 19.326], [6.904, 1.698, 17.143], [0.809, 5.437, 10.394], [8.134, 0.14, 18.903], [8.372, 0.811, 14.854], [3.238, 3.709, 12.769], [4.482, 5.679, 17.514], [9.946, 1.539, 16.751], [6.984, 5.3, 14.747], [6.736, 9.294, 16.348]]}, "run_times": ["melt and quench of 2 cells with the learned potential PET-MAD, 64 runs (163 atoms): 2,218 to 5,334 s each on 4 vCPUs (AMD EPYC, Intel Xeon).", "r²SCAN relaxation in VASP, 128 runs (163 atoms): 1,166 to 4,806 s each on 16 vCPUs (AMD EPYC, Intel Xeon).", "HSE06 single point in VASP, 4 runs (163 atoms): 1,309 to 2,585 s each on 16 vCPUs (AMD EPYC, Intel Xeon)."]}